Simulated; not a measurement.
{"formula": "NaCaPuCl6", "space_group": "P-31c", "property": "band gap", "method": {"name": "HSE06, without phonons or spin–orbit coupling", "program": "dft", "known_error": "We have no test on such magnets, and in our tests on four magnetic dioxides of actinides HSE06 missed the measured gap by 0.3 eV on average."}, "notes": ["The least direct gap is taken within one spin.", "Spin–orbit coupling, which is left out, splits a partly filled f shell, and may change this gap markedly.", "The remaining notes are on the crystal's structure and ground state.", "A partly filled 5f shell has several states in r²SCAN, and a calculation can end in one that is up to 0.1 eV per atom above the lowest, with another gap and another ranking of the magnetic orders.", "r²SCAN puts the filled 5f levels of plutonium too high and the empty ones too low, so the real gap may be much wider than r²SCAN's, as it was by 1.5 to 2 eV in our tests of three dioxides.", "r²SCAN+rVV10 can choose the wrong magnetic order, or give one to a crystal that really has none."], "caution": "The crystal's structure or ground state is in some doubt; see the notes after the results.", "values": {"band_gap_eV": 3.67, "gap_type": "indirect, but nearly direct", "valence_top_at": "Γ", "conduction_bottom_at": "L", "least_direct_gap_eV": 3.69, "least_direct_gap_at": "Γ", "band_gap_with_spin_orbit_eV": null}, "structure": {"cell": {"a": 6.993, "c": 11.846}, "sites": [["Na", "2b", 0, 0, 0], ["Ca", "2c", "1/3", "2/3", 0.25], ["Pu", "2d", "2/3", "1/3", 0.25], ["Cl", "12i", -0.0002, 0.3437, 0.626]], "relaxed_in": "r²SCAN+rVV10", "starting_structure": "a calculated one from the Alexandria database"}, "ground_state": {"method": "r²SCAN+rVV10", "program": "dft", "energy_above_hull_meV_per_atom": 42, "band_gap_eV": 1.13, "band_gap_with_spin_orbit_eV": 0.99, "magnetic_order": "ferromagnetic", "kind_of_order_is_decided_in_this_method": false}, "notes_on_the_results": {"notes": ["Both edges belong to the majority spin.", "HSE06 with spin–orbit coupling isn't set up here for magnets. The change that the coupling makes in r²SCAN+rVV10 would leave a gap of 3.53 eV, but what it does to this partly filled shell there needn't hold in HSE06.", "The remaining notes are on the crystal's structure and ground state.", "The ground state's moments on plutonium are the spins alone, without the orbital moments that spin–orbit coupling brings. The real moments on plutonium, and their order, may be quite different, or they may vanish.", "The magnetic order is undecided, since the lowest states are too close to rank with confidence.", "A distortion to a lower symmetry strains the crystal by up to 0.5% and shifts atoms by up to 0.01 Å, which is averaged out in the structure that is given."]}, "run_times": {"this_property": ["HSE06 single point with band energies (18 atoms, 18 k-points, bands at 5 k-points, spin-polarised): 5.8 min on 16 vCPUs (AMD EPYC).", "HSE06 single point with band energies (18 atoms, 18 k-points, bands at 5 k-points, spin-polarised): 8.4 min on 32 vCPUs (Intel Xeon).", "PBEsol+U single point, 2 runs (18 atoms, 8 k-points, spin-polarised): 39 to 81 s each on 4 vCPUs (Intel Xeon).", "PBEsol+U search for the lowest filling of the orbitals (18 atoms, 8 k-points, spin-polarised, light settings): 3.4 min on 4 vCPUs (Intel Xeon).", "Together these used 6.4 vCPU-hours."]}}